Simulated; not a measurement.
{"what": "The least recoil energy that knocks Hf off a surface, as in sputtering and in the ion step of plasma atomic layer etching", "surface": "hydroxylated monoclinic HfO₂(001), with 7.6 bridging OH per nm², then modified (OH replaced by F: 1 in the cell, or 0.9 per nm²)", "kick": "It's given to the Hf atom, along the outward normal.", "series": "Other records change the material, its ending, the modifier, its coverage, the kicked atoms or the angle.", "method": "Born–Oppenheimer molecular dynamics in plane-wave PAW DFT, with r²SCAN in VASP, a cutoff of 400 eV and no dipole correction. It has Γ alone, Gaussian smearing of 0.08 eV, whose free energy it follows, and the PAW files F, H, Hf_pv and O.", "search": "The kicked atoms are given one common velocity, and the rest start still, at 0 K. Velocity Verlet moves them on VASP's forces, with no thermostat and a time step that keeps each move under about 0.1 Å. As bonds stretch, the electrons are solved again from spin-polarised starts, and a lower state is taken. A trial near the threshold then goes back to about where that state became the lower. The energy that it still gains is added to the outward motion of the kicked atoms and their ligands. A trial ends once the leading atom has turned back, or has come clear, with whatever it carries, by 2.5 Å more than the covalent radii's sum and at least 4 Å, or by 0.8 Å less once it's over the whole slab and pulled by under 0.2 eV/Å. One that does neither in 1.6 ps or 700 steps, or that nears the slab's next image, counts as not leaving. One that is clear counts as leaving if it has energy to spare. That is its kinetic energy along the normal, less the binding that remains and the numerical drift of the total energy, of which a hot molecule, or one with atoms that weren't kicked, is charged only its rise's share. The binding comes from the slab and the fragment calculated apart, each neutral and as it stands. Kicks are tried until one that takes it off and one that doesn't lie within 6%. That assumes that a stronger kick never does less, which can fail where the atom runs into others or can take them with it. Where that seemed likely, a weaker kick was tried too.", "limits": "This is one site and one direction, and counts only the first flight. What leaves is taken to be neutral, and the electrons stay in their lowest state that was found. Their total spin is free to change, which a real flight may be too quick for, and would then cost more. There are no vibrations, which would spread the threshold, and no spin–orbit coupling, which would lower it for a heavy open-shell atom. It isn't the ion energy at which sputtering begins, since an ion passes on only part of its energy, and that has to be turned outwards.", "check_against_measurements": "Three thresholds in r²SCAN were checked against electron-beam damage. A threshold's largest part is the energy to free an atom, which was checked by 24 elements' cohesive energies, without zero-point or spin–orbit terms. In r²SCAN those are a mean of 0.36 eV (6%) off, and the differences between elements 0.51 eV (25%), of which 94% have the right sign. The three thresholds meet the marks that were set beforehand, and those differences miss theirs, of 20%. Neither check has a surface of this sort, so it's unchecked.", "slab": "Hf₃₂FH₁₅O₇₁, over 106 Å². The slab was cut from the bulk crystal, with 4 trilayers, of which the lowest is held. Water was split on it, at places that were sought with the learned potential PET-MAD and ranked in r²SCAN+rVV10. Its back has the same ending, which is held too. The modified layer is the lowest, in r²SCAN+rVV10 in our DFT code, of those that learned potentials proposed after 5,023 trial structures. A plasma leaves a layer that is less ordered, and often thicker. Its lattice is r²SCAN+rVV10's, from our DFT code. Its free atoms were relaxed in r²SCAN in VASP, to a largest force of 0.03 eV/Å.", "threshold_in_r²SCAN": {"eV": 17.0, "between_eV": [16.7, 17.22], "found": "as the middle of those two kicks, to within 1.5%", "the_Hf_leaves_just_above_it_as": "HfFO(OH)"}, "the_kicked_atoms": {"about": "In r²SCAN, before the kick. Bonds are judged by distance, up to 1.25 times the covalent radii's sum, but none is counted between a compound's cations, and only one for an H on a non-metal. Bader's charges scatter by about 0.1 e between like atoms.", "kicked_mass_Da": 178.5, "depth_of_the_Hf_under_the_highest_atom_Å": 1.75, "bonds_to_the_rest_Å": {"Hf–O": [1.95, 2.04, 2.06, 2.14, 2.17], "Hf–F": [2.1]}, "in_the_way": "Going straight, a kicked Hf would pass 1.76 Å from F 116. They're 2.10 Å apart at rest, and their covalent radii sum to 2.32. That atom is carried off too.", "Bader_charges_e": {"the_kicked_Hf": 2.6, "mean_of_the_atoms_that_hold_it": {"F": -0.75, "O": -1.31}}, "the_slab's_gap_on_these_k_points_eV": 4.87}, "frozen_removal_energy": {"about": "The energy to take the kicked atoms far away with every atom frozen, theirs and the slab's, as single points on the r²SCAN structure. The slab and the free atoms are each neutral, and each the lowest that a few starting spins led to. The other methods start from r²SCAN's electronic states, and only rVV10 has long-range dispersion. Nothing relaxes, so it's more than a desorption energy.", "eV": {"r²SCAN": 25.05, "r²SCAN+rVV10": 25.38, "PBEsol": 24.94, "RPBE": 22.47, "HSE06": 25.16}, "the_methods": "agree that it costs energy", "spread_eV": 2.9, "spread_%_of_r²SCAN's": 11.6, "moments_in_r²SCAN_μB": {"free Hf": 2, "the slab that is left": 4.0}}, "trials_in_r²SCAN": [{"kick_eV": 14.86, "outcome": "the Hf turned back", "after_fs": 736, "steps_calculated": 686, "highest_rise_Å": 4.23, "drift_of_the_total_energy_%_of_the_kick": 14.9}, {"kick_eV": 16.7, "outcome": "the Hf turned back", "after_fs": 626, "steps_calculated": 672, "highest_rise_Å": 5.81, "drift_of_the_total_energy_%_of_the_kick": 15.3}, {"kick_eV": 17.22, "outcome": "HfFO(OH) leaves", "after_fs": 283, "steps_calculated": 221, "highest_rise_Å": 5.42, "binding_that_remains_eV": 0.16, "spare_eV": 1.39, "drift_of_the_total_energy_%_of_the_kick": 5.9}, {"kick_eV": 17.76, "outcome": "HfFO(OH) leaves", "after_fs": 308, "steps_calculated": 263, "highest_rise_Å": 6.38, "binding_that_remains_eV": -0.03, "spare_eV": 2.7, "drift_of_the_total_energy_%_of_the_kick": 6.4}, {"kick_eV": 21.22, "outcome": "HfFO(OH) leaves", "after_fs": 182, "steps_calculated": 123, "highest_rise_Å": 5.23, "kinetic_energy_along_the_normal_eV": 7.04, "binding_that_remains_eV": 0.1, "spare_eV": 6.62, "drift_of_the_total_energy_%_of_the_kick": 3.2}, {"kick_eV": 35.36, "outcome": "HfFO(OH) leaves", "after_fs": 113, "steps_calculated": 79, "highest_rise_Å": 5.14, "kinetic_energy_along_the_normal_eV": 19.9, "binding_that_remains_eV": 0.04, "spare_eV": 19.55, "drift_of_the_total_energy_%_of_the_kick": 1.2}], "the_slowest_flight_that_left": {"about": "In r²SCAN, after the kick of 17.22 eV. The rise, the kinetic energy and the pull are along the normal, for the centre of mass of the kicked atoms with any ligands that hung on them, less any that have broken away. Their moment is that within the PAW spheres, which hold only part of it.", "columns": ["fs", "rise_Å", "kinetic_energy_eV", "the_cell's_potential_energy_eV", "pull_back_eV_per_Å", "moment_μB"], "rows": [[13.3, 0.56, 14.49, 2.24, 7.14, 0.0], [25.3, 1.01, 11.6, 4.21, 5.8, 0.0], [40.3, 1.5, 8.93, 6.26, 4.88, 0.0], [58.3, 2.03, 6.91, 8.07, 3.2, 0.0], [77.8, 2.52, 4.7, 9.38, 5.61, 0.0], [103.3, 3.01, 3.13, 10.45, -0.51, 0.0], [135.95, 3.51, 1.3, 10.09, -0.39, 0.0], [174.29, 4.01, 1.55, 10.21, -0.78, 0.0], [211.62, 4.5, 1.74, 11.57, -1.16, 0.0], [248.35, 5.0, 1.46, 12.12, 1.18, 0.0]], "hardest_pull_eV_per_Å": 7.14, "at_a_rise_of_Å": 0.56, "as_HfFO(OH)_comes_clear": {"angle_from_the_normal_deg": 19, "kinetic_energy_of_its_sideways_motion_eV": 0.21, "kinetic_energy_of_its_rotation_and_vibration_eV": 1.92, "kinetic_energy_of_the_slab_eV": 2.34, "largest_move_of_an_atom_of_the_slab_Å": 2.28}}, "least_energy_of_a_particle_that_could_give_the_kick": {"about": "By the kinematics of one elastic head-on collision, from the r²SCAN threshold. They hold only for one direct hit from behind the atom, as by an electron that has crossed a thin foil, and aren't thresholds for a plasma's ions.", "an_ion_eV": {"He": 198.0, "Ne": 46.5, "Ar": 28.4, "Kr": 19.5, "Xe": 17.4}, "an_electron_keV": 782.0}, "tests_of_the_method": {"The frozen removal energy in r²SCAN on a shifted 2×2 mesh": {"eV": 25.09, "difference_eV": 0.05, "difference_%": 0.2}}, "structure": {"about": "In Å, with atoms counted from 0.", "cell": [[10.179, 0.0, 0.0], [0.0, 10.368, 0.0], [0.0, 0.0, 25.5]], "symbols": ["H", "H", "H", "H", "O", "O", "O", "O", "H", "H", "H", "H", "O", "O", "O", "O", "O", "O", "O", "O", "Hf", "Hf", "Hf", "Hf", "Hf", "Hf", "Hf", "Hf", "O", "O", "O", "O", "O", "O", "O", "O", "O", "O", "O", "O", "O", "O", "O", "O", "Hf", "Hf", "Hf", "Hf", "Hf", "Hf", "Hf", "Hf", "O", "O", "O", "O", "O", "O", "O", "O", "O", "O", "O", "O", "O", "O", "O", "O", "Hf", "Hf", "Hf", "Hf", "Hf", "Hf", "Hf", "Hf", "O", "O", "O", "O", "O", "O", "O", "O", "O", "O", "O", "O", "O", "O", "O", "O", "Hf", "Hf", "Hf", "Hf", "Hf", "Hf", "Hf", "Hf", "O", "O", "O", "O", "O", "O", "O", "O", "H", "H", "H", "O", "O", "H", "H", "O", "F", "H", "H"], "positions": [[8.379, 7.145, 2.0], [3.289, 7.146, 2.0], [3.292, 1.962, 2.0], [8.381, 1.962, 2.001], [8.919, 6.507, 2.472], [3.829, 6.508, 2.472], [8.92, 1.324, 2.473], [3.831, 1.323, 2.473], [0.564, 5.377, 2.64], [0.565, 0.193, 2.641], [5.654, 0.192, 2.641], [5.653, 5.374, 2.643], [9.429, 9.07, 2.774], [4.34, 9.07, 2.774], [9.429, 3.885, 2.775], [4.339, 3.886, 2.775], [1.187, 5.975, 3.099], [6.277, 0.791, 3.099], [1.188, 0.791, 3.1], [6.276, 5.973, 3.1], [2.993, 4.966, 3.691], [8.083, 4.966, 3.691], [2.994, 10.15, 3.691], [8.083, 10.15, 3.691], [10.158, 7.59, 3.924], [5.069, 7.59, 3.924], [10.158, 2.406, 3.924], [5.069, 2.406, 3.925], [1.733, 8.621, 4.218], [6.823, 8.621, 4.218], [6.823, 3.437, 4.218], [1.733, 3.438, 4.218], [3.592, 6.409, 5.028], [8.681, 6.409, 5.028], [3.591, 1.225, 5.029], [8.681, 1.225, 5.029], [4.026, 9.074, 5.31], [9.115, 3.89, 5.31], [4.026, 3.89, 5.31], [9.116, 9.075, 5.31], [0.815, 6.826, 5.825], [5.904, 6.825, 5.827], [5.904, 1.641, 5.827], [0.815, 1.642, 5.827], [7.548, 7.954, 6.194], [2.458, 7.956, 6.193], [7.547, 2.77, 6.194], [2.459, 2.77, 6.194], [4.701, 5.403, 6.651], [9.791, 5.404, 6.65], [4.7, 0.219, 6.651], [9.79, 0.22, 6.651], [6.381, 4.251, 6.946], [1.292, 9.438, 6.944], [6.382, 9.437, 6.944], [1.294, 4.253, 6.942], [8.224, 6.512, 7.584], [3.135, 6.514, 7.584], [8.224, 1.329, 7.585], [3.135, 1.328, 7.586], [3.616, 9.026, 7.873], [8.706, 9.025, 7.873], [8.707, 3.842, 7.873], [3.619, 3.839, 7.874], [0.37, 6.095, 8.511], [5.459, 0.911, 8.516], [5.455, 6.093, 8.518], [0.367, 0.913, 8.517], [2.052, 10.131, 8.808], [2.054, 4.946, 8.805], [7.143, 10.127, 8.805], [7.141, 4.946, 8.809], [9.381, 7.58, 9.262], [4.286, 7.585, 9.261], [9.382, 2.406, 9.26], [4.292, 2.398, 9.265], [0.854, 8.699, 9.616], [5.946, 8.696, 9.615], [5.948, 3.509, 9.622], [0.857, 3.515, 9.616], [2.72, 6.458, 10.151], [7.806, 6.463, 10.15], [2.724, 1.274, 10.155], [7.817, 1.273, 10.153], [8.263, 9.12, 10.433], [3.166, 9.125, 10.429], [8.258, 3.948, 10.431], [3.169, 3.94, 10.428], [10.097, 6.924, 11.24], [5.007, 6.936, 11.241], [10.095, 1.754, 11.246], [5.016, 1.739, 11.254], [6.755, 7.94, 11.522], [1.667, 7.946, 11.527], [6.768, 2.761, 11.528], [1.676, 2.767, 11.526], [8.845, 0.222, 11.753], [3.745, 0.212, 11.776], [3.746, 5.401, 11.77], [8.826, 5.411, 11.781], [5.564, 4.393, 12.313], [0.466, 9.583, 12.305], [5.568, 9.573, 12.337], [0.468, 4.391, 12.323], [7.46, 6.484, 12.678], [2.417, 6.497, 12.692], [2.417, 1.316, 12.693], [7.507, 1.286, 12.696], [6.189, 5.006, 12.762], [6.201, 10.21, 12.739], [1.09, 4.982, 12.796], [2.897, 9.05, 12.967], [2.906, 3.868, 12.967], [3.413, 3.229, 13.478], [1.086, 10.16, 12.8], [7.996, 3.854, 12.966], [8.0, 9.046, 12.897], [3.389, 8.414, 13.499], [8.514, 3.229, 13.485]], "held_atoms": [0, 1, 2, 3, 4, 5, 6, 7, 8, 9, 10, 11, 12, 13, 14, 15, 16, 17, 18, 19, 20, 21, 22, 23, 24, 25, 26, 27, 28, 29, 30, 31, 32, 33, 34, 35], "kicked_atoms": [96], "direction_of_the_kick": [0, 0, 1], "moves_of_over_0.2_Å_by_the_end_of_the_trial_at_17.22_eV": {"O 55": [-0.19, -0.27, 0.32], "O 63": [-0.13, 0.05, 0.27], "O 66": [0.12, 0.2, -0.21], "O 67": [0.13, 0.17, 0.01], "Hf 69": [-0.23, -0.3, 0.35], "O 77": [-0.15, 0.11, 0.19], "O 78": [-0.13, 0.2, 0.08], "O 79": [-0.22, -0.23, 0.68], "O 82": [0.17, -0.3, 0.0], "O 83": [0.08, 0.21, -0.08], "O 84": [-0.12, -0.13, 0.1], "O 85": [0.05, -0.28, 0.06], "O 87": [-0.18, -0.18, 0.38], "O 89": [0.13, -0.37, -0.15], "O 90": [0.08, 0.27, 1.9], "O 91": [0.16, -0.13, -0.06], "Hf 93": [0.06, -0.31, -0.11], "Hf 94": [0.08, 0.04, -0.35], "Hf 95": [-0.12, 0.27, 0.96], "Hf 96": [0.45, 0.49, 5.42], "Hf 98": [0.18, -0.23, 0.13], "Hf 99": [-0.05, -0.12, 0.18], "O 100": [-0.09, -0.45, 0.24], "O 101": [0.22, 0.43, 4.23], "O 102": [-0.33, -0.43, 0.19], "O 103": [-0.01, 0.42, 0.55], "O 104": [0.21, 0.25, 0.13], "O 106": [0.46, 0.2, 0.25], "O 107": [1.11, -1.71, 5.7], "H 108": [0.0, -0.82, 0.41], "H 109": [-1.18, -1.35, 0.7], "H 110": [0.05, 0.52, 0.28], "O 111": [-0.59, 0.28, -0.19], "O 112": [0.06, 0.22, 0.63], "H 113": [0.26, 0.3, 0.47], "H 114": [0.05, -0.99, 3.85], "O 115": [0.05, -0.24, -0.21], "F 116": [1.25, 3.93, 4.76], "H 117": [-1.71, 1.49, -0.26], "H 118": [0.82, -0.53, -0.59]}}, "run_times": ["r²SCAN relaxation in VASP (119 atoms): 704 s on 32 vCPUs (Intel Xeon).", "single point in VASP (r²SCAN), 8 runs (114 to 119 atoms): 107 to 956 s each on 32 vCPUs (AMD EPYC, Intel Xeon).", "single points of a free atom or molecule in VASP, in several spin states (r²SCAN), 5 runs (1 to 5 atoms): 142 to 712 s each on 16 vCPUs (AMD EPYC, Intel Xeon).", "a leg of a r²SCAN trajectory in VASP, 22 runs (119 atoms): 505 to 4,807 s each on 32 vCPUs (AMD EPYC, Intel Xeon).", "single points in VASP (r²SCAN, r²SCAN+rVV10, PBEsol, RPBE), 2 runs (118 to 119 atoms): 193 to 860 s each on 32 vCPUs (AMD EPYC, Intel Xeon).", "single points of a free atom or molecule in VASP, in several spin states (r²SCAN, r²SCAN+rVV10, PBEsol, RPBE) (1 atoms): 642 s on 16 vCPUs (AMD EPYC).", "r²SCAN single point in VASP, with Bader's charges by critic2 (119 atoms): 133 s on 32 vCPUs (AMD EPYC).", "single points in VASP (r²SCAN, HSE06), 2 runs (118 to 119 atoms): 738 to 2,876 s each on 32 vCPUs (AMD EPYC).", "single points of a free atom or molecule in VASP, in several spin states (r²SCAN, HSE06) (1 atoms): 798 s on 16 vCPUs (Intel Xeon)."]}